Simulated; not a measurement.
{"formula": "CsCeAuTe3", "space_group": "Cmcm", "property": "refractive index and optical absorption", "method": {"name": "r²SCAN+rVV10 by independent particles, moved to HSE06's gap, without excitons, local fields, phonons or spin–orbit coupling", "program": "dft", "known_error": "In our tests on 54 crystals with direct gaps over 1.2 eV, it missed the refractive index measured below the gap by 3% on average, while Abbe numbers were about a quarter too high, and absorption near the edge was often only half the measured."}, "notes": ["The onsets share the error of HSE06's gap. In our three tests on gaps that end in an empty f level, HSE06 without spin–orbit coupling lay 0 to 1.1 eV above the measured optical gap.", "The remaining notes are on the crystal's structure and ground state.", "r²SCAN leaves the 4f electron of trivalent Ce at the Fermi level, which can make an insulator a metal. A partly filled 4f shell has several states in r²SCAN, and a calculation can end in one that is up to 0.1 eV per atom above the lowest.", "Without spin–orbit coupling, a narrow gap in r²SCAN+rVV10 of a compound of Sb, Te, Hg or Tl can be too wide as well as too narrow.", "With spin–orbit coupling a gap in r²SCAN+rVV10 is usually too narrow, so it needn't be nearer the real one than the gap without."], "caution": "Some of these results are doubtful; see the notes after them.", "values": {"refractive_index_at_long_wavelengths": 2.97, "electronic_permittivity": 8.8, "refractive_index_at_589_nm": 2.85, "refractive_index_at_589_nm_by_polarisation": {"along a": 3.21, "along b": 2.88, "along c": 2.65}, "birefringence_at_long_wavelengths": 0.541, "birefringence_at_589_nm": 0.561, "abbe_number": null, "onset_of_direct_absorption_at_1_per_μm_eV": 1.45, "onset_above_band_gap_eV": 0.52, "onset_of_direct_absorption_at_10_per_μm_eV": 1.75, "direct_absorption_at_589_nm_per_μm": 26, "efficiency_of_an_ideal_solar_cell_0.5_μm_thick_by_direct_absorption_percent": 18.8}, "structure": {"cell": {"a": 4.434, "b": 16.699, "c": 11.461}, "sites": [["Cs", "4c", 0, 0.251, 0.25], ["Ce", "4a", 0, 0, 0], ["Au", "4c", 0, 0.5379, 0.25], ["Te", "4c", 0, 0.9354, 0.25], ["Te", "8f", 0, 0.3743, 0.5483]], "relaxed_in": "r²SCAN+rVV10", "starting_structure": "a guess, made by putting other elements into another crystal's structure, and relaxing or resizing it with learned potentials"}, "ground_state": {"method": "r²SCAN+rVV10", "program": "dft", "energy_above_hull_meV_per_atom": 1, "magnetic_order": "none"}, "notes_on_the_results": {"notes": ["Every transition is moved up by 0.72 eV, which makes the least direct gap 1.20 eV, as in HSE06. The band gap in HSE06 is 0.93 eV, and without phonons nothing is absorbed between the two.", "The transition across r²SCAN+rVV10's least direct gap, at Γ, is forbidden or nearly so: its Kane energy 2|p|²/m is under 0.01 eV. The first transition at that point whose mean Kane energy is 1 eV or more lies 1.98 eV higher.", "Some polarisation reaches 1 per μm at 1.36 eV, and at 1.59 eV all of them do, a spread of 0.22 eV. By axis, it is first reached at 1.36 eV along a, 1.59 eV along b and 1.47 eV along c.", "Up to 8 eV, the mean ε₂, smoothed by 0.1 eV, has peaks of 9.1 at 2.0 eV, 7.2 at 2.5 eV, 11 at 4.2 eV and 7.7 at 6.4 eV.", "Light of 589 nm lies above the direct gap, so the index there is the real part of a complex one, which we haven't tested and which can change fast with the wavelength. The mean index doesn't rise from 656 nm to 486, where it is 3.77 and 2.69, so it has no Abbe number.", "Sunlight (AM1.5G) offers 51.9 mA/cm² above the band gap of 0.93 eV, of which a film 500 nm thick on a mirror, with no reflection at its front, absorbs 32.6 by direct transitions. With only the radiative loss of a perfect absorber with that gap, a film's efficiency would be 18.8%. That is as uncertain as the absorption near the edge.", "The shift exceeds the gap that it corrects, so the strength of the absorption near the edge is uncertain. If p, d or f levels of Au and Te form a band edge, spin–orbit coupling mixes them, which can brighten a weak or forbidden transition, though not one that parity forbids, and can shrink the spread between polarisations. r²SCAN+rVV10 misplaces the f levels of Ce, so the transitions from or to them are unreliable.", "Spin–orbit coupling, which is left out, narrows the least direct gap by 0.16 eV, and may move the onsets by as much.", "The remaining notes are on the crystal's structure and ground state.", "Its Ce comes out tetravalent, with no moment, which is doubtful in a compound without N, O, F or Cl: in our tests Ce was trivalent in all 30 such compounds that had a gap and a measured structure, though most of their formulas ask for that. So the real crystal, if it exists, may have moments on Ce, and then a narrower gap or none, whatever the method's usual error."]}, "run_times": {"this_property": ["HSE06 single point with band energies (12 atoms, 48 k-points, bands at 3 k-points): 3.3 min on 32 vCPUs (Intel Xeon).", "HSE06 single point (12 atoms, 48 k-points): 3.1 min on 32 vCPUs (Intel Xeon).", "r²SCAN+rVV10 single point with independent-particle optics (12 atoms, 96 k-points, 185 bands, k·p interpolation between the k-points): 4.0 min on 4 vCPUs (Intel Xeon).", "r²SCAN+rVV10 single point with independent-particle optics (12 atoms, 96 k-points, 1 k-point for the optics, 41 empty bands): 2.4 min on 4 vCPUs (Intel Xeon).", "Together these used 3.8 vCPU-hours."]}}